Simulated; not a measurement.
{"formula": "IrSbS", "space_group": "Pca2_1", "property": "phonon spectrum", "method": {"name": "harmonic phonons by finite displacements in r²SCAN", "program": "The DFT code for the forces and phonopy 4.13 for the interpolation, with our own scripts for the force constants and sums", "known_error": "In our tests of r²SCAN on insulators without moments, the highest optical frequency at Γ, without any longitudinal shift, was typically 1.3% from the measured one (91 crystals) and the entropy at 298 K 1.2% (62), with nine in ten within about 6 and 4%, but one soft polar mode was 30% too low."}, "notes": ["The force constants are from frozen waves at 8 distinct wavevectors, on a superlattice that is at least 12 Å across.", "The LO–TO splitting is from Born charges and ε∞ found by perturbation theory with r²SCAN.", "The sums over the modes are given whether or not the crystal survives to each temperature, and leave out anharmonicity and thermal expansion.", "An instability between the calculated wavevectors could be missed, as could a weak one to a uniform strain.", "The Debye temperature is that of a Debye spectrum with the same mean frequency, and can lie far from the usual one, which rests on the sound waves.", "The dispersion's lines are in the reciprocal axes of the conventional cell, and run from Γ up to the wave that doubles the primitive cell. A point with * is interpolated, which is least sure for the lowest branches, and can make a real mode imaginary. At ζ = 0 the longitudinal modes have their shift for that direction.", "Wavevectors q are in the reciprocal axes of the conventional cell.", "The values leave out spin–orbit coupling.", "The remaining notes are on the crystal's structure and ground state.", "The gap in r²SCAN is typically 20 to 30% too narrow, by our tests."], "values": {"has_imaginary_modes": false, "highest_frequency_cm-1": 365, "optical_frequencies_at_gamma_cm-1": [109, 110, 111, 113, 120, 124, 152, 155, 158, 166, 170, 171, 178, 200, 203, 207, 208, 209, 230, 230, 231, 282, 293, 299, 301, 305, 321, 322, 329, 349, 360, 363, 365], "frequencies_at_zone_boundary_cm-1": {"q = (0, 1/2, 0)": [69, 69, 78, 84, 119, 120, 120, 136, 136, 149, 151, 152, 155, 162, 165, 168, 203, 203, 207, 209, 216, 226, 227, 236, 276, 288, 301, 308, 308, 321, 321, 326, 349, 359, 361, 363], "q = (1/2, 0, 0)": [71, 71, 77, 77, 117, 117, 132, 132, 138, 138, 145, 145, 160, 160, 170, 170, 202, 202, 213, 213, 219, 219, 234, 234, 286, 286, 302, 302, 311, 311, 321, 321, 355, 355, 363, 363], "q = (0, 0, 1/2)": [73, 73, 75, 75, 123, 123, 123, 123, 137, 137, 141, 141, 167, 167, 169, 169, 204, 204, 205, 205, 230, 230, 232, 232, 291, 291, 294, 294, 306, 306, 328, 328, 355, 355, 362, 362], "q = (1/2, 1/2, 0)": [90, 90, 105, 105, 116, 116, 128, 128, 134, 134, 146, 146, 156, 156, 162, 162, 200, 200, 213, 213, 216, 216, 230, 230, 293, 293, 308, 308, 312, 312, 323, 323, 357, 357, 363, 363], "q = (0, 1/2, 1/2)": [95, 95, 101, 101, 115, 115, 122, 122, 134, 134, 146, 146, 160, 160, 163, 163, 202, 202, 204, 204, 225, 225, 229, 229, 296, 296, 298, 298, 312, 312, 327, 327, 357, 357, 363, 363], "q = (1/2, 0, 1/2)": [103, 103, 103, 103, 111, 111, 111, 111, 139, 139, 139, 139, 165, 165, 165, 165, 202, 202, 202, 202, 231, 231, 231, 231, 297, 297, 297, 297, 317, 317, 317, 317, 360, 360, 360, 360], "q = (1/2, 1/2, 1/2)": [110, 110, 110, 110, 115, 115, 115, 115, 135, 135, 135, 135, 164, 164, 164, 164, 197, 197, 197, 197, 229, 229, 229, 229, 304, 304, 304, 304, 323, 323, 323, 323, 363, 363, 363, 363]}, "dispersion_cm-1": {"(ζ, 0, 0)": {"ζ = 0": [0, 0, 0, 109, 110, 111, 115, 120, 124, 152, 155, 158, 166, 170, 171, 182, 200, 207, 208, 209, 216, 230, 231, 237, 282, 293, 299, 301, 305, 321, 322, 329, 349, 360, 363, 365], "ζ = 1/4*": [38, 39, 72, 98, 104, 119, 121, 123, 126, 148, 153, 154, 163, 166, 169, 177, 202, 203, 209, 213, 217, 223, 234, 235, 283, 291, 300, 303, 304, 318, 321, 327, 351, 357, 363, 364], "ζ = 1/2": [71, 71, 77, 77, 117, 117, 132, 132, 138, 138, 145, 145, 160, 160, 170, 170, 202, 202, 213, 213, 219, 219, 234, 234, 286, 286, 302, 302, 311, 311, 321, 321, 355, 355, 363, 363]}, "(0, ζ, 0)": {"ζ = 0": [0, 0, 0, 110, 111, 111, 113, 120, 124, 152, 155, 158, 166, 170, 176, 178, 200, 203, 207, 208, 209, 230, 230, 248, 282, 293, 299, 301, 305, 321, 322, 329, 349, 360, 363, 365], "ζ = 1/4*": [39, 39, 73, 102, 104, 116, 119, 125, 126, 152, 153, 158, 161, 166, 172, 173, 201, 203, 207, 209, 211, 228, 229, 243, 279, 291, 300, 304, 306, 321, 322, 328, 349, 360, 363, 363], "ζ = 1/2": [69, 69, 78, 84, 119, 120, 120, 136, 136, 149, 151, 152, 155, 162, 165, 168, 203, 203, 207, 209, 216, 226, 227, 236, 276, 288, 301, 308, 308, 321, 321, 326, 349, 359, 361, 363]}, "(0, 0, ζ)": {"ζ = 0": [0, 0, 0, 109, 110, 113, 113, 120, 124, 152, 155, 158, 170, 170, 171, 178, 200, 203, 208, 209, 228, 230, 230, 231, 282, 293, 299, 301, 305, 321, 322, 329, 349, 360, 363, 365], "ζ = 1/4*": [38, 39, 71, 102, 103, 116, 119, 120, 129, 149, 151, 151, 168, 169, 170, 173, 202, 204, 207, 207, 228, 231, 231, 231, 285, 292, 296, 301, 301, 317, 323, 329, 351, 360, 361, 364], "ζ = 1/2": [73, 73, 75, 75, 123, 123, 123, 123, 137, 137, 141, 141, 167, 167, 169, 169, 204, 204, 205, 205, 230, 230, 232, 232, 291, 291, 294, 294, 306, 306, 328, 328, 355, 355, 362, 362]}}, "density_of_states": {"bin_width_cm-1": 20, "percent_of_modes": [0, 0, 1, 2, 5, 10, 8, 8, 10, 1, 11, 10, 0, 0, 7, 10, 6, 5, 6]}, "mean_frequency_cm-1": 213, "mean_frequency_by_element_cm-1": {"Ir": 148, "Sb": 178, "S": 313}, "debye_temperature_of_the_mean_frequency_K": 408, "widest_gap_cm-1": 28, "branch_groups": [{"branches": 16, "range_cm-1": [0, 182], "kinetic_energy_percent": {"Ir": 59, "Sb": 36}}, {"branches": 8, "range_cm-1": [196, 248], "kinetic_energy_percent": {"Sb": 72, "Ir": 27}}, {"branches": 8, "range_cm-1": [276, 329], "kinetic_energy_percent": {"S": 94}}, {"branches": 4, "range_cm-1": [349, 365], "kinetic_energy_percent": {"S": 92}}], "zero_point_energy_meV_per_atom": 39.6, "vibrational_free_energy_meV_per_atom": {"50 K": 39, "100 K": 37, "200 K": 23, "298 K": -2, "600 K": -118, "1000 K": -331}, "vibrational_entropy_J_per_K_mol_atoms": {"50 K": 1.9, "100 K": 7.8, "200 K": 19.5, "298 K": 28.1, "600 K": 44.6, "1000 K": 57.1}, "isochoric_heat_capacity_J_per_K_mol_atoms": {"50 K": 4.7, "100 K": 12.8, "200 K": 20.2, "298 K": 22.6, "600 K": 24.3, "1000 K": 24.7}, "isochoric_specific_heat_at_298_K_J_per_g_K": 0.196, "mean_on_site_force_constant_N_per_m": {"Ir": 279, "Sb": 252, "S": 190}, "rms_displacement_along_one_axis_at_298_K_Å": {"Ir": 0.052, "Sb": 0.056, "S": 0.062}, "rms_displacement_along_one_axis_at_0_K_Å": {"Ir": 0.026, "Sb": 0.03, "S": 0.043}, "rms_displacement_by_axis_at_298_K_Å": {"Ir": {"a": 0.053, "b": 0.051, "c": 0.054}, "Sb": {"a": 0.056, "b": 0.057, "c": 0.056}, "S": {"a": 0.062, "b": 0.061, "c": 0.063}}}, "structure": {"cell": {"a": 6.079, "b": 6.066, "c": 6.079}, "sites": [["Ir", "4a", 0.0093, 0.2347, 0], ["Sb", "4a", 0.1194, 0.6344, 0.1166], ["S", "4a", 0.118, 0.1266, 0.3795]], "relaxed_in": "r²SCAN", "starting_structure": "a calculated one from the Materials Project"}, "ground_state": {"method": "r²SCAN", "program": "dft", "energy_above_hull_meV_per_atom": 0, "magnetic_order": "none"}, "notes_on_the_results": {"notes": ["The optical frequencies at Γ are without the shift of the longitudinal modes, which takes none above the highest.", "The zone's boundary is listed only where a wave doubles the cell. The softest mode there has 51% of its kinetic energy on Ir and 46% on Sb, and moves the atoms mostly along c. Sb moves furthest."]}, "run_times": {"this_property": ["r²SCAN single point (12 atoms, 128 k-points): 26 s on 4 vCPUs (AMD EPYC).", "r²SCAN single point, 81 runs: from 9 s (12 atoms, 128 k-points) to 48 s (24 atoms, 64 k-points) on 16 vCPUs, summing to 34 min.", "r²SCAN DFPT permittivity and Born charges with their ground state (12 atoms, 96 k-points, further k-points of its own for the field's response): 48 s on 16 vCPUs (AMD EPYC).", "phonopy, phonon spectrum and thermal properties from given force constants (12 atoms): 3 s on 4 vCPUs (AMD EPYC).", "phonopy, phonon density of states from given force constants (12 atoms): 2 s on 4 vCPUs (AMD EPYC).", "phonopy, phonon dispersion from given force constants (12 atoms): 2 s on 4 vCPUs (AMD EPYC).", "Together these used 9.3 vCPU-hours."]}}